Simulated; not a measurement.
{"series": "A molecule breaks one of a surface atom's bonds (the etchant: HF; the surface: Si(100)-(2×1), with one H on each dimer atom; the site: 1; the bond: to *Ge (a back bond); the atom's end groups: F; the atom's bonds to the solid: 3; the atom's replaced neighbours: 1 Ge)", "what_changes": "the proton's relay", "about": "These values are gathered from the members' own records, and the series may have further members that aren't given here. A pair of members is compared in the methods that have both. The methods disagree on it if two put it in opposite orders, each by more than any stated margin, and it's otherwise too close to tell if one is within that margin. Signs are counted likewise. A percentage is null where the mean size is within the margin. Agreement between methods doesn't show that they're right.", "quantities": [{"quantity": "the adsorption energy, in eV", "methods_and_checks": [{"for": ["H₂O"], "about": "Plane-wave PAW DFT on slabs in the DFT code, with no zero-point terms. A learned potential proposed the structures, r²SCAN+rVV10 converged them, and any other method is a single point on those. Where 17 saddles from the same search were set against experiments, mostly for small molecules on silicon and metals, r²SCAN+rVV10's energy from the gas was off by 0.38 eV on average (70% of their mean size), and too low in 16. Against seven measured activation energies of eliminations from silanes, halodisilanes and germanes in the gas, r²SCAN+rVV10 with zero-point terms was off by 0.18 eV on average (8%), and missed our mark on the changes between like reactions (0.28 eV off, or about 100% of their mean size). On those molecules ωB97M-V (7%) and CCSD(T) (5%) met our marks. The highest step of one atom's removal didn't predict the measured activation energies of eight whole etches of Si and SiO₂, and missed our mark. Three of those, all by halogens or their atoms, had a stage for which no path to a stable product was found, and the other five were off by 0.8 eV on average (about 80%). RPBE has no dispersion term, so can put a state that dispersion binds, as it does a large adsorbed molecule, far too high. The methods' agreement is therefore also counted without it."}, {"for": ["none"], "about": "Plane-wave PAW DFT on slabs in the DFT code, with no zero-point terms. A learned potential proposed the structures, r²SCAN+rVV10 converged them, and any other method is a single point on those. Where 17 saddles from the same search were set against experiments, mostly for small molecules on silicon and metals, r²SCAN+rVV10's energy from the gas was off by 0.38 eV on average (70% of their mean size), and too low in 16. Against seven measured activation energies of eliminations from silanes, halodisilanes and germanes in the gas, r²SCAN+rVV10 with zero-point terms was off by 0.18 eV on average (8%), and missed our mark on the changes between like reactions (0.28 eV off, or about 100% of their mean size). On those molecules ωB97M-V (7%) and CCSD(T) (5%) met our marks. The highest step of one atom's removal didn't predict the measured activation energies of eight whole etches of Si and SiO₂, and missed our mark. Three of those, all by halogens or their atoms, had a stage for which no path to a stable product was found, and the other five were off by 0.8 eV on average (about 80%). RPBE has no dispersion term, so can put a state that dispersion binds, as it does a large adsorbed molecule, far too high. The methods' agreement is therefore also counted without it. A value “on a cluster” is a hybrid's on the slab, corrected to the named method on a cluster that is cut from it, and so isn't independent of that hybrid's."}], "members": [{"member": "H₂O", "note": "Its own record lists a doubt. Its path starts with one bond already parted, for which no saddle was located.", "r²SCAN+rVV10": -0.91, "HSE06-D3(BJ)": -0.79, "rev-vdW-DF2": -0.8, "RPBE": -0.06, "ωB97M-V": -0.86}, {"member": "none", "note": "Its own record lists a doubt.", "r²SCAN+rVV10": -0.38, "CCSD(T) on a cluster": -0.33, "HSE06-D3(BJ)": -0.32, "rev-vdW-DF2": -0.33, "RPBE": -0.07, "ωB97M-V": -0.37}], "agreement": {"margin": 0.03, "all methods but RPBE and CCSD(T) on a cluster": {"on_each_member's_sign": {"agree": 2, "disagree": 0}, "on_each_pair's_order": {"agree": 1, "disagree": 0}}, "all methods": {"on_each_member's_sign": {"agree": 2, "disagree": 0}, "on_each_pair's_order": {"agree": 0, "disagree": 0, "too_close_to_tell": 1}}, "HSE06-D3(BJ) against r²SCAN+rVV10": {"on_each_member's_sign": {"agree": 2, "disagree": 0}, "on_each_pair's_order": {"agree": 1, "disagree": 0}, "mean_difference": 0.09, "mean_absolute_difference_as_percent_of_the_mean_size": 14.0, "mean_absolute_difference_in_changes_between_members_as_percent_of_their_mean_size": 11.3}, "rev-vdW-DF2 against r²SCAN+rVV10": {"on_each_member's_sign": {"agree": 2, "disagree": 0}, "on_each_pair's_order": {"agree": 1, "disagree": 0}, "mean_difference": 0.08, "mean_absolute_difference_as_percent_of_the_mean_size": 12.4, "mean_absolute_difference_in_changes_between_members_as_percent_of_their_mean_size": 11.3}, "ωB97M-V against r²SCAN+rVV10": {"on_each_member's_sign": {"agree": 2, "disagree": 0}, "on_each_pair's_order": {"agree": 1, "disagree": 0}, "mean_difference": 0.03, "mean_absolute_difference_as_percent_of_the_mean_size": 4.7, "mean_absolute_difference_in_changes_between_members_as_percent_of_their_mean_size": 7.5}, "RPBE against r²SCAN+rVV10": {"on_each_member's_sign": {"agree": 2, "disagree": 0}, "on_each_pair's_order": {"agree": 0, "disagree": 0, "too_close_to_tell": 1}, "mean_difference": 0.58, "mean_absolute_difference_as_percent_of_the_mean_size": 89.9, "mean_absolute_difference_in_changes_between_members_as_percent_of_their_mean_size": 101.9}}}, {"quantity": "the reaction energy, in eV", "methods_and_checks": [{"for": ["H₂O"], "about": "Plane-wave PAW DFT on slabs in the DFT code, with no zero-point terms. A learned potential proposed the structures, r²SCAN+rVV10 converged them, and any other method is a single point on those. Where 17 saddles from the same search were set against experiments, mostly for small molecules on silicon and metals, r²SCAN+rVV10's energy from the gas was off by 0.38 eV on average (70% of their mean size), and too low in 16. Against seven measured activation energies of eliminations from silanes, halodisilanes and germanes in the gas, r²SCAN+rVV10 with zero-point terms was off by 0.18 eV on average (8%), and missed our mark on the changes between like reactions (0.28 eV off, or about 100% of their mean size). On those molecules ωB97M-V (7%) and CCSD(T) (5%) met our marks. The highest step of one atom's removal didn't predict the measured activation energies of eight whole etches of Si and SiO₂, and missed our mark. Three of those, all by halogens or their atoms, had a stage for which no path to a stable product was found, and the other five were off by 0.8 eV on average (about 80%). RPBE has no dispersion term, so can put a state that dispersion binds, as it does a large adsorbed molecule, far too high. The methods' agreement is therefore also counted without it. A relay comes back unchanged, so it can't change this energy. Any differences here only show which forms of the surface and the product each case's search found."}, {"for": ["none"], "about": "Plane-wave PAW DFT on slabs in the DFT code, with no zero-point terms. A learned potential proposed the structures, r²SCAN+rVV10 converged them, and any other method is a single point on those. Where 17 saddles from the same search were set against experiments, mostly for small molecules on silicon and metals, r²SCAN+rVV10's energy from the gas was off by 0.38 eV on average (70% of their mean size), and too low in 16. Against seven measured activation energies of eliminations from silanes, halodisilanes and germanes in the gas, r²SCAN+rVV10 with zero-point terms was off by 0.18 eV on average (8%), and missed our mark on the changes between like reactions (0.28 eV off, or about 100% of their mean size). On those molecules ωB97M-V (7%) and CCSD(T) (5%) met our marks. The highest step of one atom's removal didn't predict the measured activation energies of eight whole etches of Si and SiO₂, and missed our mark. Three of those, all by halogens or their atoms, had a stage for which no path to a stable product was found, and the other five were off by 0.8 eV on average (about 80%). RPBE has no dispersion term, so can put a state that dispersion binds, as it does a large adsorbed molecule, far too high. The methods' agreement is therefore also counted without it. A value “on a cluster” is a hybrid's on the slab, corrected to the named method on a cluster that is cut from it, and so isn't independent of that hybrid's. A relay comes back unchanged, so it can't change this energy. Any differences here only show which forms of the surface and the product each case's search found."}], "members": [{"member": "H₂O", "note": "Its own record lists a doubt.", "r²SCAN+rVV10": -0.73, "HSE06-D3(BJ)": -0.5, "rev-vdW-DF2": -0.58, "RPBE": -0.19, "ωB97M-V": -0.7}, {"member": "none", "note": "Its own record lists a doubt.", "r²SCAN+rVV10": -0.72, "CCSD(T) on a cluster": -0.61, "HSE06-D3(BJ)": -0.5, "rev-vdW-DF2": -0.58, "RPBE": -0.19, "ωB97M-V": -0.7}], "agreement": {"margin": 0.03, "all methods but RPBE and CCSD(T) on a cluster": {"on_each_member's_sign": {"agree": 2, "disagree": 0}, "on_each_pair's_order": {"agree": 0, "disagree": 0, "too_close_to_tell": 1}}, "all methods": {"on_each_member's_sign": {"agree": 2, "disagree": 0}, "on_each_pair's_order": {"agree": 0, "disagree": 0, "too_close_to_tell": 1}}, "HSE06-D3(BJ) against r²SCAN+rVV10": {"on_each_member's_sign": {"agree": 2, "disagree": 0}, "on_each_pair's_order": {"agree": 0, "disagree": 0, "too_close_to_tell": 1}, "mean_difference": 0.225, "mean_absolute_difference_as_percent_of_the_mean_size": 31.0, "mean_absolute_difference_in_changes_between_members_as_percent_of_their_mean_size": null}, "rev-vdW-DF2 against r²SCAN+rVV10": {"on_each_member's_sign": {"agree": 2, "disagree": 0}, "on_each_pair's_order": {"agree": 0, "disagree": 0, "too_close_to_tell": 1}, "mean_difference": 0.145, "mean_absolute_difference_as_percent_of_the_mean_size": 20.0, "mean_absolute_difference_in_changes_between_members_as_percent_of_their_mean_size": null}, "ωB97M-V against r²SCAN+rVV10": {"on_each_member's_sign": {"agree": 2, "disagree": 0}, "on_each_pair's_order": {"agree": 0, "disagree": 0, "too_close_to_tell": 1}, "mean_difference": 0.025, "mean_absolute_difference_as_percent_of_the_mean_size": 3.4, "mean_absolute_difference_in_changes_between_members_as_percent_of_their_mean_size": null}, "RPBE against r²SCAN+rVV10": {"on_each_member's_sign": {"agree": 2, "disagree": 0}, "on_each_pair's_order": {"agree": 0, "disagree": 0, "too_close_to_tell": 1}, "mean_difference": 0.535, "mean_absolute_difference_as_percent_of_the_mean_size": 73.8, "mean_absolute_difference_in_changes_between_members_as_percent_of_their_mean_size": null}}}]}